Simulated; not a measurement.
{"formula": "TlLa2NiO6", "space_group": "P2_1/c", "property": "magnetic ground state among collinear orders", "method": {"name": "r²SCAN+U (U = 2.4 eV on Ni)", "program": "dft", "known_error": "On oxides and halides with a U in our tests, it told rightly whether a magnet has a net moment or is an antiferromagnet in 158 of 184, missed measured ordered moments by 0.3 μB on average, and gave an order to 10 of 11 that really have none. Its competing phases and elements may have used any of our builds. Put on one zero, their energies agreed within 0.13 meV per atom in nine of ten, but about one magnetic run in fifty ended in another state."}, "notes": ["The moments are spins alone, and a site's is that within a sphere whose radius is about 0.4 of its atom's shortest bond.", "A label such as O2 counts that element's sites, in the structure's order.", "The values with spin–orbit coupling rest on a further run, with no atom moved and the spins started along c. All the others leave it out.", "In our tests on oxides, the gap in r²SCAN with a U missed measured ones by 0.5 eV on average, and was about as often too wide as too narrow."], "caution": "Some of these results are doubtful; see the notes after them.", "values": {"magnetic_order": "ferromagnetic", "kind_of_order_is_decided_in_this_method": true, "net_moment_μB_per_formula_unit": 1.0, "magnetisation_T": 0.087, "site_moments_μB": {"Ni": 1.07, "O2": -0.05, "O3": -0.04}, "with_spin_orbit": {"sizes_of_spin_moments_μB": {"Ni": 1.07}, "net_spin_moment_μB_per_formula_unit": 1.0}, "without_it_on_the_same_k_points": {"sizes_of_spin_moments_μB": {"Ni": 1.07}, "net_spin_moment_μB_per_formula_unit": 1.0}, "list_of_orders": [{"order": "parallel spins", "energy_meV_per_magnetic_atom": 0}, {"order": "spins opposed in 1/4 of the Ni–Ni pairs at 5.66 Å, none at 5.67 Å and half at 5.73 Å", "energy_meV_per_magnetic_atom": 3.9}, {"order": "spins opposed in half of the Ni–Ni pairs at 5.66 Å, all at 5.67 Å and none at 5.73 Å", "energy_meV_per_magnetic_atom": 5.7}, {"order": "spins opposed in half of the Ni–Ni pairs at 5.66 Å, none at 5.67 Å and none at 5.73 Å", "energy_meV_per_magnetic_atom": 6.6}, {"order": "spins opposed in all of the Ni–Ni pairs at 5.66 Å, all at 5.67 Å and none at 5.73 Å", "energy_meV_per_magnetic_atom": 7.2}]}, "structure": {"cell": {"a": 5.675, "b": 5.733, "c": 9.756, "beta": 122.04}, "sites": [["Tl", "2a", 0, 0, 0], ["La", "4e", 0.2752, 0.0493, 0.7569], ["Ni", "2d", 0.5, 0, 0.5], ["O", "4e", 0.1474, 0.0323, 0.254], ["O", "4e", 0.2949, 0.6905, 0.0612], ["O", "4e", 0.3739, 0.2267, 0.0569]], "relaxed_in": "r²SCAN+U (U = 2.4 eV on Ni)", "starting_structure": "a calculated one from the Alexandria database"}, "ground_state": {"method": "r²SCAN+U", "program": "dft", "energy_above_hull_meV_per_atom": 75}, "notes_on_the_results": {"notes": ["By their coarse meshes of k-points, the list's energies can be several meV off.", "This is the lowest state found from ten collinear starts. The list's distances and energies, per Ni, are from rougher runs with fewer k-points, on the structure relaxed from parallel spins. With the two compared states relaxed and with the full k-points, the best other state of short period (spins opposed in half of the pairs at 5.66 Å, all at 5.67 Å and all at 5.73 Å) lies 6.9 meV per Ni higher. An order that turns over less often, as with two layers up and two down, or unevenly, as with one spin in four, lies closer to parallel spins, at +3.9 meV per Ni with the full k-points, but isn't counted as the best other state. At least one more order whose period is longer than the shortest in its direction lies closer too, and isn't counted either. The gap depends on the magnetic order: on the k-points of the final runs in r²SCAN+U, an order with opposed spins at +6.9 meV per Ni has a gap about 0.4 eV wider than the given order's. The list leaves out further states, from +6.8 up.", "The electrons with a U may settle in several states, and this is the lowest that a search found in this cell. A run that starts from free atoms' orbitals, with high parallel spins, ends instead in another insulating state with moments of 2.0 μB. That lies 64 meV per atom above the lowest state that a search of the orbitals finds, with both on a starting guess that a learned potential had relaxed and DFT hadn't."]}}